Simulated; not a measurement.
{"material": "amorphous SiO₂/largely crystalline HfO₂ with an oxide layer of 50% Al and 50% Ca, at 3.6×10¹⁴ cations/cm²", "family": "thinner and thicker dipole layers between amorphous silica and largely crystalline hafnia", "design": {"dopant": "Al", "codopant": "Ca", "share": 50, "cations": 4}, "added_cations_1e14_per_cm2": {"Al": 1.81, "Ca": 1.81}, "method": "Learned potentials made this structure. NEP89 quenched the two films, and PET-MAD relaxed them, and then, with every mass set to 25 u, melted the middle of the stack at 5000 K, held it at 3200 K for 4.5 ps, cooled it to 1400 K in 9 ps and then to 100 K, and relaxed it. r²SCAN at 500 eV (PAW, Γ point, dipole correction) then relaxed it for up to 12 steps, towards 0.12 eV/Å. Atoms tagged 0 stayed where the potentials put them, and those tagged 2 moved as one body. The undoped stacks' and crystalline oxides' values were calculated beforehand in the DFT code, with the same PAW files. A threshold shift is the vacuum step of a blank, which is the same stack with a layer of HfO₂, less this stack's. The blank's layer has as many cations as this one. What HSE06 adds to the blank is taken from a blank with eight. No cell was tested for whether bonds still join the silica to the hafnia.", "check_against_measurements": "At this dose the method failed its check. With La, Al and Y, mean shifts from the blank were 0.165 V off, where predicting no shift gives 0.166, though the three came out in the measured order. From the stack with no layer, which wasn't the check's zero, they were 0.05 V off. The measured values were interpolated or scaled from other doses, and the other elements and quantities are unchecked at this one. Measured with Al alone, in other stacks: +40 mV for each 10¹⁴/cm² (Suarez-Segovia et al., IEEE Electron Device Letters), and +0.12 V for 0.56 nm of its oxide (Zheng et al., IEEE Transactions on Electron Devices, 2022). No measured shift was compared for Ca.", "limits": "There is no silicon channel, gate metal or fixed charge, and the layer was put at the interface by hand. The potentials have no explicit long-range electrostatics. PET-MAD's energies favour large dipoles more than r²SCAN's do, so it probably exaggerates differences between layers. The slab's free faces can set its gap. The melt's height is fixed by an assumed volume for each oxide, which the added thickness mostly repeats.", "note": "This is one small glass. Its step scatters from glass to glass by 0.6 to 1.2 V, depending on the layer, so only the mean of many is a prediction. A state's shares are as the DFT code divides it among the atoms, and another division would give other shares.", "zero_of_the_shifts": "The blank only adds HfO₂ to HfO₂, which should shift nothing, yet its vacuum step lies 0.21 ± 0.05 V from that of the stack with no layer, for an unknown cause. So the zero of these shifts is unsure by about that much, and those from the blank were mostly more negative than the measured ones.", "threshold_shift_of_all_cells_V": {"mean": -0.305, "standard_error": 0.076, "cells": 128, "mean_from_the_stack_with_no_layer": -0.091}, "r2SCAN": {"vacuum_step_hafnia_less_silica_eV": -0.727, "slab_gap_eV": 4.251, "highest_filled_state_shares": {"O": 0.92, "Si": 0.0, "Hf": 0.06, "Ca": 0.01, "Al": 0.0}, "lowest_empty_state_shares": {"O": 0.54, "Si": 0.03, "Hf": 0.38, "Ca": 0.04, "Al": 0.01}, "threshold_shift_V": -0.67, "largest_force_left_eV_per_angstrom": 0.083, "dopants": {"Al": {"effective_coordination_number": 3.94, "oxygen_bond_angstrom": 1.772, "share_of_its_oxygens_on_Si": 0.25, "share_of_its_oxygens_on_Hf": 0.88}, "Ca": {"effective_coordination_number": 4.13, "oxygen_bond_angstrom": 2.313, "share_of_its_oxygens_on_Si": 0.11, "share_of_its_oxygens_on_Hf": 1.0}}, "Si_O_Si_bridges": 46, "oxygens_on_one_Si": 4, "O_O_bonds": 0}, "structure_from_the_learned_potentials": {"cell_angstrom": [10.5, 10.5, 28.0], "elements": "O Si Si Si O O O Si O O O Si Si O Si O Si Si Si O Si O O Si O O O Si Si O O O O O Si O O Si O O Si O O O O Si O O Si O O O O Si O Si O O O Si Si O O Si O O O O O O O O O O O O O O O Hf O O O Hf O O O Hf O O Hf O Hf O O O O Hf O O O Hf O O Hf O O Hf Hf Hf O O O Hf O Hf O O O O O Hf Hf Hf Hf O O O Hf Hf O O Hf O O O Hf Hf Hf O Hf O O O O Ca O Ca O O O Al Al", "tags": "001111000001101110010001101001100011101001111100110101001111100011011110122121111112121212212111211222211221211221212212121221111222122211212221111111111", "positions_angstrom": [[3.377, 3.662, 6.08], [4.443, 4.417, 7.064], [7.224, 6.685, 9.191], [2.829, 0.722, 13.661], [8.386, 5.3, 15.175], [9.402, 6.134, 11.16], [4.053, 10.207, 8.528], [3.452, 9.07, 7.526], [10.32, 10.194, 5.893], [0.429, 7.787, 7.176], [9.6, 4.135, 7.391], [3.948, 9.208, 11.936], [4.725, 10.3, 9.977], [0.727, 4.237, 5.436], [5.064, 2.697, 12.694], [3.402, 10.444, 10.947], [0.038, 7.251, 11.313], [1.226, 7.245, 8.525], [0.24, 4.218, 8.51], [3.818, 2.031, 13.49], [5.361, 7.169, 7.008], [0.87, 9.965, 8.348], [9.397, 2.346, 5.402], [8.644, 9.185, 10.682], [0.692, 1.272, 10.178], [4.699, 8.564, 6.621], [8.282, 2.002, 10.731], [9.644, 3.925, 5.804], [10.428, 0.563, 9.023], [1.177, 6.558, 12.217], [9.171, 10.221, 9.573], [4.219, 6.012, 6.941], [7.773, 5.666, 8.036], [6.551, 6.678, 6.016], [1.324, 2.08, 11.392], [4.805, 3.455, 11.275], [9.976, 3.815, 9.861], [0.819, 9.331, 6.848], [6.255, 1.63, 12.46], [2.749, 7.837, 8.363], [1.814, 3.294, 6.282], [8.048, 7.958, 9.797], [1.714, 1.013, 12.521], [3.548, 9.776, 16.913], [5.619, 3.743, 13.869], [2.778, 6.241, 12.084], [6.019, 4.172, 6.671], [0.948, 5.666, 8.621], [7.052, 1.047, 11.168], [5.935, 0.886, 9.974], [9.992, 1.498, 7.77], [9.745, 8.617, 11.771], [1.41, 1.772, 5.872], [3.66, 4.0, 10.211], [2.364, 9.515, 6.397], [7.235, 5.285, 6.526], [3.396, 7.728, 12.083], [2.413, 3.038, 10.668], [0.691, 7.776, 9.94], [9.263, 3.211, 11.195], [7.933, 5.664, 11.666], [4.112, 3.984, 8.588], [5.928, 7.349, 8.536], [10.37, 1.303, 6.188], [6.914, 5.676, 10.409], [0.056, 2.842, 12.098], [1.483, 3.366, 7.88], [7.659, 10.101, 11.597], [5.265, 9.048, 10.934], [8.248, 4.125, 12.081], [3.21, 5.499, 10.681], [8.346, 4.826, 5.41], [1.935, 0.446, 14.955], [3.425, 5.413, 20.78], [10.424, 0.162, 20.777], [8.629, 1.532, 18.75], [6.923, 7.941, 20.59], [6.873, 4.504, 16.963], [10.291, 6.812, 16.925], [3.365, 8.337, 18.46], [6.439, 2.1, 16.63], [10.137, 10.061, 16.847], [3.563, 7.046, 17.0], [10.425, 3.939, 22.166], [1.7, 1.528, 18.95], [8.673, 2.646, 22.537], [5.481, 6.227, 15.07], [1.674, 1.276, 21.06], [7.027, 7.103, 16.912], [5.173, 7.898, 22.545], [3.425, 3.938, 22.162], [3.806, 9.918, 13.389], [5.176, 1.275, 21.06], [3.235, 5.354, 13.334], [8.906, 4.026, 18.261], [3.797, 4.558, 16.167], [3.423, 2.687, 20.576], [10.49, 8.162, 18.46], [8.485, 2.052, 14.691], [1.678, 5.086, 22.596], [3.424, 0.16, 20.774], [8.674, 6.531, 21.077], [1.673, 2.645, 22.53], [5.047, 4.159, 18.575], [8.623, 5.734, 17.264], [8.674, 10.342, 22.594], [10.425, 5.415, 20.784], [5.151, 0.412, 17.331], [10.423, 9.195, 22.172], [7.36, 7.037, 14.688], [5.291, 6.864, 18.939], [5.174, 2.644, 22.532], [10.417, 2.691, 20.579], [7.298, 3.39, 15.155], [5.175, 5.085, 22.595], [6.909, 8.352, 18.557], [10.415, 7.942, 20.591], [8.672, 7.899, 22.552], [8.592, 6.766, 18.982], [6.923, 2.689, 20.577], [1.653, 6.933, 18.952], [8.674, 1.279, 21.062], [6.835, 3.018, 18.408], [5.176, 6.527, 21.073], [6.926, 3.938, 22.165], [8.238, 8.701, 14.658], [1.66, 4.097, 18.338], [7.299, 6.563, 12.79], [1.714, 0.473, 16.985], [3.424, 9.194, 22.169], [6.926, 5.414, 20.782], [1.675, 10.341, 22.591], [0.063, 2.839, 18.442], [5.173, 10.341, 22.592], [1.672, 7.899, 22.544], [8.676, 5.087, 22.598], [5.162, 5.802, 17.176], [3.357, 3.035, 18.472], [6.924, 9.193, 22.171], [0.428, 2.074, 16.731], [1.674, 6.528, 21.074], [6.925, 0.161, 20.777], [3.422, 7.939, 20.588], [7.049, 10.046, 17.207], [5.163, 9.41, 18.774], [1.813, 5.739, 16.846], [3.48, 1.755, 16.998], [9.499, 0.018, 14.575], [1.583, 9.393, 18.384], [5.269, 1.608, 18.948], [8.751, 9.24, 18.902], [4.384, 4.965, 14.55], [8.683, 0.058, 17.739]]}, "structure_after_r2SCAN": {"cell_angstrom": [10.5, 10.5, 28.0], "elements": "O Si Si Si O O O Si O O O Si Si O Si O Si Si Si O Si O O Si O O O Si Si O O O O O Si O O Si O O Si O O O O Si O O Si O O O O Si O Si O O O Si Si O O Si O O O O O O O O O O O O O O O Hf O O O Hf O O O Hf O O Hf O Hf O O O O Hf O O O Hf O O Hf O O Hf Hf Hf O O O Hf O Hf O O O O O Hf Hf Hf Hf O O O Hf Hf O O Hf O O O Hf Hf Hf O Hf O O O O Ca O Ca O O O Al Al", "tags": "001111000001101110010001101001100011101001111100110101001111100011011110122121111112121212212111211222211221211221212212121221111222122211212221111111111", "positions_angstrom": [[3.377, 3.662, 6.08], [4.443, 4.417, 7.064], [7.237, 6.704, 9.184], [2.998, 0.935, 13.647], [8.862, 5.901, 15.056], [9.511, 6.145, 11.043], [4.053, 10.207, 8.528], [3.452, 9.07, 7.526], [10.32, 10.194, 5.893], [0.429, 7.787, 7.176], [9.6, 4.135, 7.391], [3.954, 9.37, 11.903], [4.748, 10.407, 9.95], [0.727, 4.237, 5.436], [5.222, 2.907, 12.724], [3.434, 10.611, 10.915], [0.106, 7.284, 11.306], [1.226, 7.245, 8.525], [0.24, 4.218, 8.51], [3.968, 2.245, 13.506], [5.361, 7.169, 7.008], [0.87, 9.965, 8.348], [9.397, 2.346, 5.402], [8.64, 9.203, 10.682], [0.74, 1.276, 10.166], [4.699, 8.564, 6.621], [8.308, 2.062, 10.774], [9.644, 3.925, 5.804], [10.428, 0.563, 9.023], [1.228, 6.589, 12.247], [9.17, 10.257, 9.587], [4.219, 6.012, 6.941], [7.773, 5.666, 8.036], [6.551, 6.678, 6.016], [1.367, 2.133, 11.358], [4.873, 3.574, 11.275], [9.979, 3.815, 9.856], [0.819, 9.331, 6.848], [6.332, 1.753, 12.473], [2.749, 7.837, 8.363], [1.814, 3.294, 6.282], [8.069, 7.991, 9.749], [1.83, 1.157, 12.541], [4.086, 10.39, 16.816], [5.826, 4.004, 13.826], [2.852, 6.385, 12.102], [6.019, 4.172, 6.671], [0.948, 5.666, 8.621], [7.072, 1.106, 11.179], [5.962, 0.984, 9.965], [9.992, 1.498, 7.77], [9.765, 8.626, 11.728], [1.41, 1.772, 5.872], [3.7, 4.076, 10.228], [2.364, 9.515, 6.397], [7.235, 5.285, 6.526], [3.308, 7.931, 12.02], [2.438, 3.125, 10.656], [0.775, 7.808, 9.948], [9.288, 3.27, 11.22], [8.048, 5.786, 11.646], [4.112, 3.984, 8.588], [5.928, 7.349, 8.536], [10.37, 1.303, 6.188], [6.963, 5.734, 10.443], [0.089, 2.862, 12.085], [1.483, 3.366, 7.88], [7.635, 10.131, 11.562], [5.258, 9.147, 10.903], [8.325, 4.245, 12.126], [3.267, 5.582, 10.721], [8.346, 4.826, 5.41], [2.146, 0.75, 14.974], [3.963, 6.131, 20.689], [10.962, 0.88, 20.686], [9.135, 2.218, 18.685], [7.462, 8.658, 20.499], [7.409, 5.118, 16.882], [10.801, 7.48, 16.832], [3.916, 8.964, 18.362], [6.887, 2.748, 16.549], [10.62, 10.584, 16.905], [4.117, 7.665, 16.891], [10.963, 4.657, 22.075], [2.253, 2.226, 18.867], [9.211, 3.363, 22.446], [5.925, 6.559, 14.955], [2.212, 1.994, 20.969], [7.483, 7.714, 16.759], [5.712, 8.616, 22.455], [3.963, 4.656, 22.072], [3.912, 10.093, 13.353], [5.714, 1.993, 20.969], [3.472, 5.67, 13.397], [9.473, 4.714, 18.147], [4.24, 5.069, 16.232], [3.961, 3.405, 20.486], [10.988, 8.854, 18.372], [8.879, 2.625, 14.676], [2.216, 5.804, 22.506], [3.962, 0.878, 20.683], [9.212, 7.249, 20.986], [2.212, 3.363, 22.44], [5.587, 4.824, 18.528], [9.146, 6.393, 17.137], [9.213, 11.06, 22.503], [10.963, 6.133, 20.694], [5.684, 1.048, 17.25], [10.961, 9.913, 22.082], [7.776, 7.557, 14.56], [5.822, 7.535, 18.836], [5.712, 3.362, 22.441], [10.955, 3.408, 20.488], [7.696, 3.974, 15.043], [5.713, 5.802, 22.505], [7.435, 8.989, 18.455], [10.953, 8.66, 20.5], [9.21, 8.617, 22.461], [9.084, 7.444, 18.851], [7.461, 3.406, 20.486], [2.189, 7.613, 18.837], [9.212, 1.996, 20.972], [7.362, 3.67, 18.331], [5.715, 7.245, 20.983], [7.464, 4.655, 22.074], [8.694, 9.2, 14.502], [2.168, 4.754, 18.193], [7.563, 6.822, 12.722], [2.241, 1.078, 16.988], [3.962, 9.912, 22.078], [7.464, 6.132, 20.691], [2.214, 11.058, 22.5], [0.592, 3.506, 18.354], [5.711, 11.058, 22.501], [2.21, 8.617, 22.453], [9.214, 5.804, 22.507], [5.678, 6.395, 17.109], [3.884, 3.71, 18.318], [7.463, 9.911, 22.081], [0.875, 2.602, 16.688], [2.213, 7.246, 20.983], [7.463, 0.878, 20.686], [3.96, 8.656, 20.498], [7.61, 10.697, 17.122], [5.704, 10.072, 18.687], [2.308, 6.434, 16.76], [3.973, 2.351, 16.897], [9.978, 0.564, 14.685], [2.138, 10.057, 18.368], [5.79, 2.279, 18.848], [9.237, 9.912, 18.925], [4.729, 5.336, 14.547], [9.195, 0.709, 17.761]]}, "run_times": ["melt and quench of 2 cells with the learned potential PET-MAD, 64 runs (153 atoms): 3,004 to 7,152 s each on 4 vCPUs (AMD EPYC).", "r²SCAN relaxation, 128 runs (153 atoms): 80 to 699 s each on 16 vCPUs (AMD EPYC, Intel Xeon).", "HSE06 single point, 4 runs (153 atoms): 375 to 753 s each on 16 vCPUs (AMD EPYC, Intel Xeon)."]}